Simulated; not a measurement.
{"series": "Quadrupole couplings: perfect cells of amorphous In–Ga–Zn oxides with In:Zn = 2:1", "what_changes": "Ga's share of the cations, and the rate of cooling where the members' names differ in it", "about": "These values are gathered from the members' own records, and the series may have further members that aren't given here. A pair of members is compared in the methods that have both. The methods disagree on it if two put it in opposite orders, each by more than any stated margin, and it's otherwise too close to tell if one is within that margin. Signs are counted likewise. A percentage is null where the mean size is within the margin. Agreement between methods doesn't show that they're right.", "quantities": [{"quantity": "the mean over a film of the mean size of ¹¹⁵In's C_Q over a cell's atoms, in MHz", "methods_and_checks": ["Plane-wave PAW DFT in VASP 6.6.1, with the potentials In_d, Ga_d_GW, Zn, O and H, at 450 eV, in a periodic amorphous cell of about 72 metal atoms, made self-consistent at the one k-point (¼, ¼, ¼). Each run begins with a rough one in PBEsol, which in a charged cell gives a BRMIX warning, as it starts from neutral atoms. Every run is a single point at a structure that r²SCAN relaxed in our DFT code, in a cell that a learned potential had quenched. r²SCAN and LAK are meta-GGAs, and HSE06 is a screened hybrid. A quadrupole coupling, as NMR sees it, is C_Q = eQV_zz/h, where V_zz is the largest principal value in size of the electric field gradient at the nucleus, with the atoms at rest and no spin. η is that tensor's asymmetry, from 0 to 1, and near 1 the sign of C_Q means little. Q is 2.85783 for ²H, −25.58 for ¹⁷O, 772 for ¹¹⁵In, 107 for ⁷¹Ga and 122 for ⁶⁷Zn, in mb (Pyykkö, Mol. Phys. 116, 1328, 2018), the last good to 8%. The cores are frozen, so their polarisation is left out. Semicore r²SCAN frees the s and p shells under the metals' d shells, with their _sv_GW potentials at 520 eV. In, Ga and Zn count as bonded to O within 2.65, 2.35 and 2.5 Å, and to H within 2.45, 2.2 and 2.25, and H to O within 1.3. Against PySCF's r²SCAN with all electrons in 11 small molecules, the gradients at In, Ga and Zn were on average 10 to 12% too small with the usual potentials, and 2 to 4% with semicore ones, which free the next s and p shells. With either they were about 4% too small at O, and 3% too large at H. In four cells of amorphous InGaZnO₄, semicore potentials raised In's by 10%, Ga's by 9% and Zn's by 4%. No value here is corrected for that. In five defects' cells with the usual potentials, a cutoff of 600 eV or four k-points moved an element's in r²SCAN by under 1% on average. No larger cell was tried, and no second code has repeated a film. Against seven measured couplings of Zn, Ga and O in crystalline oxides and hydroxides, r²SCAN's median miss was 20%, which misses our bar of 15%, LAK's 20% and HSE06's 18%. r²SCAN's were 20 to 26% too small at three Ga, 43% at the one Zn, and up to 17% too large at three O. With semicore potentials, which we tried afterwards, its median miss was 18%. We found none at In or H, or in a film. The methods share their atoms, so they can agree on a difference that is only the sample's scatter."], "members": [{"member": "In:Ga:Zn = 2:0:1, cooled at 30 K/ps", "note": "Over 8 values, with a standard error of about 4.", "r²SCAN": 197.0, "LAK": 195.0, "HSE06": 207.0, "semicore r²SCAN": 214.0}, {"member": "In:Ga:Zn = 2:1:1, cooled at 10 K/ps", "note": "Over 8 values, with a standard error of about 3.", "r²SCAN": 197.0, "LAK": 195.0, "HSE06": 208.0, "semicore r²SCAN": 215.0}, {"member": "In:Ga:Zn = 2:2:1, cooled at 10 K/ps", "note": "Over 8 values, with a standard error of about 5.", "r²SCAN": 208.0, "LAK": 206.0, "HSE06": 220.0, "semicore r²SCAN": 227.0}, {"member": "In:Ga:Zn = 2:3:1, cooled at 10 K/ps", "note": "Over 8 values, with a standard error of about 4.", "r²SCAN": 204.0, "LAK": 202.0, "HSE06": 214.0, "semicore r²SCAN": 222.0}], "agreement": {"margin": 7.0, "all methods": {"on_each_member's_sign": {"agree": 4, "disagree": 0}, "on_each_pair's_order": {"agree": 2, "disagree": 0, "too_close_to_tell": 4}}, "LAK against r²SCAN": {"on_each_member's_sign": {"agree": 4, "disagree": 0}, "on_each_pair's_order": {"agree": 2, "disagree": 0, "too_close_to_tell": 4}, "mean_difference": -2.0, "mean_absolute_difference_as_percent_of_the_mean_size": 1.0, "mean_absolute_difference_in_changes_between_members_as_percent_of_their_mean_size": null}, "HSE06 against r²SCAN": {"on_each_member's_sign": {"agree": 4, "disagree": 0}, "on_each_pair's_order": {"agree": 2, "disagree": 0, "too_close_to_tell": 4}, "mean_difference": 10.8, "mean_absolute_difference_as_percent_of_the_mean_size": 5.3, "mean_absolute_difference_in_changes_between_members_as_percent_of_their_mean_size": null}, "semicore r²SCAN against r²SCAN": {"on_each_member's_sign": {"agree": 4, "disagree": 0}, "on_each_pair's_order": {"agree": 2, "disagree": 0, "too_close_to_tell": 4}, "mean_difference": 18.0, "mean_absolute_difference_as_percent_of_the_mean_size": 8.9, "mean_absolute_difference_in_changes_between_members_as_percent_of_their_mean_size": null}}}, {"quantity": "the mean over a film of the mean size of ¹⁷O's C_Q over a cell's atoms, in MHz", "methods_and_checks": ["Plane-wave PAW DFT in VASP 6.6.1, with the potentials In_d, Ga_d_GW, Zn, O and H, at 450 eV, in a periodic amorphous cell of about 72 metal atoms, made self-consistent at the one k-point (¼, ¼, ¼). Each run begins with a rough one in PBEsol, which in a charged cell gives a BRMIX warning, as it starts from neutral atoms. Every run is a single point at a structure that r²SCAN relaxed in our DFT code, in a cell that a learned potential had quenched. r²SCAN and LAK are meta-GGAs, and HSE06 is a screened hybrid. A quadrupole coupling, as NMR sees it, is C_Q = eQV_zz/h, where V_zz is the largest principal value in size of the electric field gradient at the nucleus, with the atoms at rest and no spin. η is that tensor's asymmetry, from 0 to 1, and near 1 the sign of C_Q means little. Q is 2.85783 for ²H, −25.58 for ¹⁷O, 772 for ¹¹⁵In, 107 for ⁷¹Ga and 122 for ⁶⁷Zn, in mb (Pyykkö, Mol. Phys. 116, 1328, 2018), the last good to 8%. The cores are frozen, so their polarisation is left out. Semicore r²SCAN frees the s and p shells under the metals' d shells, with their _sv_GW potentials at 520 eV. In, Ga and Zn count as bonded to O within 2.65, 2.35 and 2.5 Å, and to H within 2.45, 2.2 and 2.25, and H to O within 1.3. Against PySCF's r²SCAN with all electrons in 11 small molecules, the gradients at In, Ga and Zn were on average 10 to 12% too small with the usual potentials, and 2 to 4% with semicore ones, which free the next s and p shells. With either they were about 4% too small at O, and 3% too large at H. In four cells of amorphous InGaZnO₄, semicore potentials raised In's by 10%, Ga's by 9% and Zn's by 4%. No value here is corrected for that. In five defects' cells with the usual potentials, a cutoff of 600 eV or four k-points moved an element's in r²SCAN by under 1% on average. No larger cell was tried, and no second code has repeated a film. Against seven measured couplings of Zn, Ga and O in crystalline oxides and hydroxides, r²SCAN's median miss was 20%, which misses our bar of 15%, LAK's 20% and HSE06's 18%. r²SCAN's were 20 to 26% too small at three Ga, 43% at the one Zn, and up to 17% too large at three O. With semicore potentials, which we tried afterwards, its median miss was 18%. We found none at In or H, or in a film. The methods share their atoms, so they can agree on a difference that is only the sample's scatter."], "members": [{"member": "In:Ga:Zn = 2:0:1, cooled at 30 K/ps", "note": "Over 8 values, with a standard error of about 0.04.", "r²SCAN": 2.76, "LAK": 2.57, "HSE06": 2.91, "semicore r²SCAN": 2.75}, {"member": "In:Ga:Zn = 2:1:1, cooled at 10 K/ps", "note": "Over 8 values, with a standard error of about 0.07.", "r²SCAN": 3.5, "LAK": 3.27, "HSE06": 3.67, "semicore r²SCAN": 3.5}, {"member": "In:Ga:Zn = 2:2:1, cooled at 10 K/ps", "note": "Over 8 values, with a standard error of about 0.05.", "r²SCAN": 3.97, "LAK": 3.71, "HSE06": 4.13, "semicore r²SCAN": 3.97}, {"member": "In:Ga:Zn = 2:3:1, cooled at 10 K/ps", "note": "Over 8 values, with a standard error of about 0.05.", "r²SCAN": 4.15, "LAK": 3.89, "HSE06": 4.32, "semicore r²SCAN": 4.16}], "agreement": {"margin": 0.1, "all methods": {"on_each_member's_sign": {"agree": 4, "disagree": 0}, "on_each_pair's_order": {"agree": 6, "disagree": 0}}, "LAK against r²SCAN": {"on_each_member's_sign": {"agree": 4, "disagree": 0}, "on_each_pair's_order": {"agree": 6, "disagree": 0}, "mean_difference": -0.235, "mean_absolute_difference_as_percent_of_the_mean_size": 6.5, "mean_absolute_difference_in_changes_between_members_as_percent_of_their_mean_size": 5.2}, "HSE06 against r²SCAN": {"on_each_member's_sign": {"agree": 4, "disagree": 0}, "on_each_pair's_order": {"agree": 6, "disagree": 0}, "mean_difference": 0.162, "mean_absolute_difference_as_percent_of_the_mean_size": 4.5, "mean_absolute_difference_in_changes_between_members_as_percent_of_their_mean_size": 1.5}, "semicore r²SCAN against r²SCAN": {"on_each_member's_sign": {"agree": 4, "disagree": 0}, "on_each_pair's_order": {"agree": 6, "disagree": 0}, "mean_difference": 0.0, "mean_absolute_difference_as_percent_of_the_mean_size": 0.1, "mean_absolute_difference_in_changes_between_members_as_percent_of_their_mean_size": 1.3}}}, {"quantity": "the mean over a film of the mean size of ⁶⁷Zn's C_Q over a cell's atoms, in MHz", "methods_and_checks": ["Plane-wave PAW DFT in VASP 6.6.1, with the potentials In_d, Ga_d_GW, Zn, O and H, at 450 eV, in a periodic amorphous cell of about 72 metal atoms, made self-consistent at the one k-point (¼, ¼, ¼). Each run begins with a rough one in PBEsol, which in a charged cell gives a BRMIX warning, as it starts from neutral atoms. Every run is a single point at a structure that r²SCAN relaxed in our DFT code, in a cell that a learned potential had quenched. r²SCAN and LAK are meta-GGAs, and HSE06 is a screened hybrid. A quadrupole coupling, as NMR sees it, is C_Q = eQV_zz/h, where V_zz is the largest principal value in size of the electric field gradient at the nucleus, with the atoms at rest and no spin. η is that tensor's asymmetry, from 0 to 1, and near 1 the sign of C_Q means little. Q is 2.85783 for ²H, −25.58 for ¹⁷O, 772 for ¹¹⁵In, 107 for ⁷¹Ga and 122 for ⁶⁷Zn, in mb (Pyykkö, Mol. Phys. 116, 1328, 2018), the last good to 8%. The cores are frozen, so their polarisation is left out. Semicore r²SCAN frees the s and p shells under the metals' d shells, with their _sv_GW potentials at 520 eV. In, Ga and Zn count as bonded to O within 2.65, 2.35 and 2.5 Å, and to H within 2.45, 2.2 and 2.25, and H to O within 1.3. Against PySCF's r²SCAN with all electrons in 11 small molecules, the gradients at In, Ga and Zn were on average 10 to 12% too small with the usual potentials, and 2 to 4% with semicore ones, which free the next s and p shells. With either they were about 4% too small at O, and 3% too large at H. In four cells of amorphous InGaZnO₄, semicore potentials raised In's by 10%, Ga's by 9% and Zn's by 4%. No value here is corrected for that. In five defects' cells with the usual potentials, a cutoff of 600 eV or four k-points moved an element's in r²SCAN by under 1% on average. No larger cell was tried, and no second code has repeated a film. Against seven measured couplings of Zn, Ga and O in crystalline oxides and hydroxides, r²SCAN's median miss was 20%, which misses our bar of 15%, LAK's 20% and HSE06's 18%. r²SCAN's were 20 to 26% too small at three Ga, 43% at the one Zn, and up to 17% too large at three O. With semicore potentials, which we tried afterwards, its median miss was 18%. We found none at In or H, or in a film. The methods share their atoms, so they can agree on a difference that is only the sample's scatter."], "members": [{"member": "In:Ga:Zn = 2:0:1, cooled at 30 K/ps", "note": "Over 8 values, with a standard error of about 0.5.", "r²SCAN": 20.7, "LAK": 21.1, "HSE06": 21.3, "semicore r²SCAN": 21.5}, {"member": "In:Ga:Zn = 2:1:1, cooled at 10 K/ps", "note": "Over 8 values, with a standard error of about 0.8.", "r²SCAN": 22.6, "LAK": 23.0, "HSE06": 23.2, "semicore r²SCAN": 23.3}, {"member": "In:Ga:Zn = 2:2:1, cooled at 10 K/ps", "note": "Over 8 values, with a standard error of about 0.8.", "r²SCAN": 20.3, "LAK": 20.6, "HSE06": 20.9, "semicore r²SCAN": 21.1}, {"member": "In:Ga:Zn = 2:3:1, cooled at 10 K/ps", "note": "Over 8 values, with a standard error of about 0.4.", "r²SCAN": 21.5, "LAK": 21.8, "HSE06": 22.0, "semicore r²SCAN": 22.3}], "agreement": {"margin": 1.2, "all methods": {"on_each_member's_sign": {"agree": 4, "disagree": 0}, "on_each_pair's_order": {"agree": 2, "disagree": 0, "too_close_to_tell": 4}}, "LAK against r²SCAN": {"on_each_member's_sign": {"agree": 4, "disagree": 0}, "on_each_pair's_order": {"agree": 2, "disagree": 0, "too_close_to_tell": 4}, "mean_difference": 0.35, "mean_absolute_difference_as_percent_of_the_mean_size": 1.6, "mean_absolute_difference_in_changes_between_members_as_percent_of_their_mean_size": 5.2}, "HSE06 against r²SCAN": {"on_each_member's_sign": {"agree": 4, "disagree": 0}, "on_each_pair's_order": {"agree": 2, "disagree": 0, "too_close_to_tell": 4}, "mean_difference": 0.575, "mean_absolute_difference_as_percent_of_the_mean_size": 2.7, "mean_absolute_difference_in_changes_between_members_as_percent_of_their_mean_size": 3.9}, "semicore r²SCAN against r²SCAN": {"on_each_member's_sign": {"agree": 4, "disagree": 0}, "on_each_pair's_order": {"agree": 2, "disagree": 0, "too_close_to_tell": 4}, "mean_difference": 0.775, "mean_absolute_difference_as_percent_of_the_mean_size": 3.6, "mean_absolute_difference_in_changes_between_members_as_percent_of_their_mean_size": 3.9}}}, {"quantity": "the mean over a film of the mean size of ⁷¹Ga's C_Q over a cell's atoms, in MHz", "methods_and_checks": ["Plane-wave PAW DFT in VASP 6.6.1, with the potentials In_d, Ga_d_GW, Zn, O and H, at 450 eV, in a periodic amorphous cell of about 72 metal atoms, made self-consistent at the one k-point (¼, ¼, ¼). Each run begins with a rough one in PBEsol, which in a charged cell gives a BRMIX warning, as it starts from neutral atoms. Every run is a single point at a structure that r²SCAN relaxed in our DFT code, in a cell that a learned potential had quenched. r²SCAN and LAK are meta-GGAs, and HSE06 is a screened hybrid. A quadrupole coupling, as NMR sees it, is C_Q = eQV_zz/h, where V_zz is the largest principal value in size of the electric field gradient at the nucleus, with the atoms at rest and no spin. η is that tensor's asymmetry, from 0 to 1, and near 1 the sign of C_Q means little. Q is 2.85783 for ²H, −25.58 for ¹⁷O, 772 for ¹¹⁵In, 107 for ⁷¹Ga and 122 for ⁶⁷Zn, in mb (Pyykkö, Mol. Phys. 116, 1328, 2018), the last good to 8%. The cores are frozen, so their polarisation is left out. Semicore r²SCAN frees the s and p shells under the metals' d shells, with their _sv_GW potentials at 520 eV. In, Ga and Zn count as bonded to O within 2.65, 2.35 and 2.5 Å, and to H within 2.45, 2.2 and 2.25, and H to O within 1.3. Against PySCF's r²SCAN with all electrons in 11 small molecules, the gradients at In, Ga and Zn were on average 10 to 12% too small with the usual potentials, and 2 to 4% with semicore ones, which free the next s and p shells. With either they were about 4% too small at O, and 3% too large at H. In four cells of amorphous InGaZnO₄, semicore potentials raised In's by 10%, Ga's by 9% and Zn's by 4%. No value here is corrected for that. In five defects' cells with the usual potentials, a cutoff of 600 eV or four k-points moved an element's in r²SCAN by under 1% on average. No larger cell was tried, and no second code has repeated a film. Against seven measured couplings of Zn, Ga and O in crystalline oxides and hydroxides, r²SCAN's median miss was 20%, which misses our bar of 15%, LAK's 20% and HSE06's 18%. r²SCAN's were 20 to 26% too small at three Ga, 43% at the one Zn, and up to 17% too large at three O. With semicore potentials, which we tried afterwards, its median miss was 18%. We found none at In or H, or in a film. The methods share their atoms, so they can agree on a difference that is only the sample's scatter."], "members": [{"member": "In:Ga:Zn = 2:1:1, cooled at 10 K/ps", "note": "Over 8 values, with a standard error of about 0.4.", "r²SCAN": 16.1, "LAK": 16.2, "HSE06": 16.7, "semicore r²SCAN": 17.5}, {"member": "In:Ga:Zn = 2:2:1, cooled at 10 K/ps", "note": "Over 8 values, with a standard error of about 0.2.", "r²SCAN": 16.1, "LAK": 16.2, "HSE06": 16.7, "semicore r²SCAN": 17.5}, {"member": "In:Ga:Zn = 2:3:1, cooled at 10 K/ps", "note": "Over 8 values, with a standard error of about 0.5.", "r²SCAN": 15.9, "LAK": 16.0, "HSE06": 16.5, "semicore r²SCAN": 17.4}], "agreement": {"margin": 0.7, "all methods": {"on_each_member's_sign": {"agree": 3, "disagree": 0}, "on_each_pair's_order": {"agree": 0, "disagree": 0, "too_close_to_tell": 3}}, "LAK against r²SCAN": {"on_each_member's_sign": {"agree": 3, "disagree": 0}, "on_each_pair's_order": {"agree": 0, "disagree": 0, "too_close_to_tell": 3}, "mean_difference": 0.1, "mean_absolute_difference_as_percent_of_the_mean_size": 0.6, "mean_absolute_difference_in_changes_between_members_as_percent_of_their_mean_size": null}, "HSE06 against r²SCAN": {"on_each_member's_sign": {"agree": 3, "disagree": 0}, "on_each_pair's_order": {"agree": 0, "disagree": 0, "too_close_to_tell": 3}, "mean_difference": 0.6, "mean_absolute_difference_as_percent_of_the_mean_size": 3.7, "mean_absolute_difference_in_changes_between_members_as_percent_of_their_mean_size": null}, "semicore r²SCAN against r²SCAN": {"on_each_member's_sign": {"agree": 3, "disagree": 0}, "on_each_pair's_order": {"agree": 0, "disagree": 0, "too_close_to_tell": 3}, "mean_difference": 1.43, "mean_absolute_difference_as_percent_of_the_mean_size": 8.9, "mean_absolute_difference_in_changes_between_members_as_percent_of_their_mean_size": null}}}]}